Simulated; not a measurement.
{"formula": "MgIrB", "space_group": "P6_222", "property": "orbital make-up of the electronic states", "method": {"name": "r²SCAN, with Löwdin's projections of the states", "program": "our DFT code", "known_error": "In our tests on 61 crystals, our DFT code and VASP agreed within 0.05 eV on a centre and 1 point on a share nine times in ten, but another choice of orbitals often changes a share by 10 to 60% of itself, and typically moves a centre by 0.1 eV, or by 0.3 for an early metal's d and 0.7 for a metal's p."}, "notes": ["Our DFT code projects the states on free atoms' orbitals, made orthogonal by Löwdin's method, and our own script averages over energy, so counts and shares are approximate.", "A shell's centre is the mean energy of the middle 80% of its filled states, over all its element's atoms, and its marks are the means around their 10% and 90% points. Its count includes its share of the bonds, so a formally empty shell has one too.", "Energies are from the Fermi level, and states are counted down to −12 eV, or −17 for B 2p. A shell may have gaps between its marks, so its centre is a mean and needn't be a level. Weight in a distant band can pull a mark far out, and the centre too.", "Densities of states are of both spins, and are converged to about 5%, except beside narrow peaks and in dips. Those at the Fermi level are averaged over about 0.1 eV, so beside a steep edge they take in its tail.", "The rest of the states lies in shells that aren't named, such as most elements' outer s, or in no orbital, as between the atoms. Most metals' empty p shells aren't projected on, so their neighbours' counts and shares take in part of that weight.", "These states are calculated without spin–orbit coupling, which would split Ir 5d."], "structure": {"cell": {"a": 5.273, "c": 9.432}, "sites": [["Mg", "3a", 0, 0, 0], ["Mg", "3d", 0.5, 0, 0.5], ["Ir", "6f", 0.5, 0, 0.2109], ["B", "6i", 0.397, 0.794, 0]], "relaxed_in": "r²SCAN", "starting_structure": "a calculated one from the Materials Project"}, "values": {"filled_shells": {"Ir 5d": {"electrons_per_atom": 8.1, "centre_eV": -3.47, "lower_mark_eV": -6.5, "upper_mark_eV": -1.3}, "B 2p": {"electrons_per_atom": 2.8, "centre_eV": -4.78, "lower_mark_eV": -8.2, "upper_mark_eV": -1.2}}, "states_at_the_fermi_level_per_eV_per_atom": 0.24, "mean_states_per_eV_per_atom_in_ranges_from_the_fermi_level": {"−1.5 to 0 eV": 0.38, "−0.3 to 0 eV": 0.24, "0 to 0.3 eV": 0.23, "0 to 1.5 eV": 0.18}, "shares_at_the_fermi_level_percent": {"Ir 5d": 40, "B 2p": 36, "the rest": 25}, "states_at_the_fermi_level_per_eV_per_atom_of_its_element": {"Ir 5d": 0.29, "B 2p": 0.26}}, "ground_state": {"method": "r²SCAN", "program": "our DFT code", "energy_above_hull_meV_per_atom": 0, "magnetic_order": "none"}, "notes_on_the_results": {"notes": ["Within 1.5 eV of the Fermi level the density of states, per eV and atom and averaged over about 0.1 eV, is highest (0.65) at −1.40 eV. Within 1.5 eV of the Fermi level it is lowest (0.070) at +0.80 eV."]}, "run_times": {"this_property": ["Our DFT code, r²SCAN single point with density of states (18 atoms, 256 k-points, 1,575-point k-mesh for the density of states): 35 s on 16 vCPUs (AMD EPYC)."]}}